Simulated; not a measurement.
{"formula": "SrZnAsF", "space_group": "P4/nmm", "property": "point defect", "of": {"defect": "Li on Sr's site"}, "method": {"name": "DD-RSH-CAM supercell at one k-point, with the atoms held where r²SCAN left them after a search in PBEsol, and corrected for its size", "program": "VASP 6.6.1, with our DFT code for the band gap and the permittivities, and pydefect 0.10.1 for the correction", "known_error": "Four deep acceptors' levels were 0.4 to 1.2 eV deeper than measured."}, "notes": ["Charges from +1 to −1 were calculated, in a supercell of 64 atoms whose images lie 11.6 Å apart. There, at one mean-value k-point, away from Γ, VASP relaxed seven defect structures with PBEsol, and then, with r²SCAN, the best at each charge that the defect held. A relaxation stops, often at its first step in the second functional, once it is predicted to gain under 4 meV more in the first or 8 meV in the second, and that gain is counted. One that runs out of steps may have up to 50 meV left. The size correction (after Kumagai and Oba) uses a static permittivity of 13.1 to 17.0 by axis.", "Only the nearest neighbours are listed, so longer bonds may be left out.", "A shallow level's depth isn't the hybrid's own, since the model takes its mass and permittivity from the study in r²SCAN. In our tests on seven alkali halides, DD-RSH-CAM's gap was within 0.45 eV of the measured one in five, and 0.8 and 1.3 eV too wide in the two fluorides. So this gap may be too wide, and levels may lie nearer one edge or both than is given."], "caution": "Some of these results are doubtful; see the notes after them.", "values": {"host_band_gap_eV": 1.96, "stable_charges": [0, -1], "transition_levels": [{"charges": "0/-1", "above_valence_band_eV": 0.04, "below_conduction_band_eV": 1.92, "kind": "shallow acceptor"}]}, "structure": {"origin_choice": 2, "cell": {"a": 4.099, "c": 9.124}, "sites": [["Sr", "2c", 0.25, 0.25, 0.3468], ["Zn", "2a", 0.75, 0.25, 0], ["As", "2c", 0.25, 0.25, 0.8318], ["F", "2b", 0.75, 0.25, 0.5]], "relaxed_in": "r²SCAN", "starting_structure": "a calculated one from the Materials Project"}, "ground_state": {"method": "r²SCAN", "program": "our DFT code", "energy_above_hull_meV_per_atom": 0, "magnetic_order": "none"}, "notes_on_the_results": {"notes": ["VASP then ran DD-RSH-CAM on two of the defect's structures and on the perfect cell, with the atoms held. Those are the states that were stable in r²SCAN or might become so, and the hybrid hasn't tested any other charge. The valence-band top is the perfect cell's highest level, moved by r²SCAN's step from its k-point to the true top, and the gap of 2.0 eV is DD-RSH-CAM's by our DFT code. DD-RSH-CAM's share of exact exchange falls from 100% at short range to 15% at long range, which is the inverse of the crystal's electronic permittivity, and is half way between at 0.4 Å.", "As the Fermi level rises through the gap, the defect's charge goes from 0 to −1. (0/−1) is shallow: no deeper state of its hole was found, and a hydrogen-like model with a calculated band mass of 0.73 free-electron masses binds it by roughly 0.04 eV. No positive state was found to be stable in the gap.", "Counting from the valence-band top, the study from r²SCAN's energies, in HSE06's gap of 1.5 eV, has (0/−1) shallow, about 0.04 eV from the valence-band top by a hydrogen-like model.", "At a charge of −1, it has 4 F at 2.02 Å, where Sr had 4 F at 2.48 Å and 4 As at 3.32 Å (of which 4 As are now 3.98 Å away), and lies 1.1 Å off the site.", "In DD-RSH-CAM some of the charge is in a band at a charge of 0, so that state is left out.", "These further numbers aren't settled. A state at a charge of 0 isn't counted, since some of the charge is in a band. If it is counted, then by DD-RSH-CAM's own states, at 0 and −1, (0/−1) lies 0.42 eV above the valence-band top. The energy of so spread a hole depends on the cell. At its one k-point, the perfect crystal's highest filled level lies 0.03 eV below the valence-band top, and the hole gains up to 0.25 eV by exchange with itself.", "The remaining notes are on the crystal's structure and ground state.", "At its size, the gap in r²SCAN is typically 20 to 40% too narrow, by our tests, and can be under half the real one."]}, "run_times": {"this_property": ["Our DFT code, r²SCAN DFPT permittivity and Born charges with their ground state (8 atoms, 144 k-points, 1,152-point k-mesh for the density and further k-points of its own for the field's response): 59 s on 16 vCPUs (AMD EPYC).", "Our DFT code, RPA@r²SCAN dielectric matrix at one q-point with its ground state (8 atoms, 4 k-points, 639 empty bands, 150 eV screening cutoff): 10 s on 16 vCPUs (AMD EPYC).", "Our DFT code, DD-RSH-CAM single point (8 atoms, 147 k-points): 42 s on 16 vCPUs (AMD EPYC).", "Our DFT code, r²SCAN single point (8 atoms, 64 k-points): 6 s on 4 vCPUs (AMD EPYC).", "Our DFT code, HSE06 single point (8 atoms, 147 k-points): 24 s on 16 vCPUs (AMD EPYC).", "Our DFT code, r²SCAN single point with band energies (8 atoms, 128 k-points, bands at 4 k-points): 12 s on 4 vCPUs (Intel Xeon).", "Our DFT code, r²SCAN DFPT Γ-point phonons, permittivity and Born charges with their ground state (8 atoms, 144 k-points, 1,152-point k-mesh for the density and further k-points of its own for the field's response): 74 s on 16 vCPUs (AMD EPYC).", "pydefect, finite-size charge corrections, 7 runs: 2 s each on 4 vCPUs (Intel Xeon), summing to 14 s.", "Its runs, timed or not, include those on the perfect crystal, and the semilocal search for the defect's structures."]}}